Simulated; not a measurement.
{"formula": "K7BaY2B15O30", "space_group": "R32", "property": "point defect", "of": {"defect": "O vacancy", "site_is_one_of": [["O", "18f", 0.005, 0.8167, 0.0756], ["O", "18f", 0.0082, 0.4746, 0.2203], ["O", "18f", 0.0364, 0.5974, 0.3406], ["O", "18f", 0.0367, 0.1455, 0.6314], ["O", "18f", 0.0639, 0.1671, 0.1955]]}, "method": {"name": "DD-RSH-CAM supercell at one k-point, with the atoms held where r²SCAN left them after a search in PBEsol, and corrected for its size", "program": "VASP 6.6.1, with our DFT code for the band gap and the permittivities, and pydefect 0.10.1 for the correction", "known_error": "Seven anion vacancies' levels were 0.2 eV from measured ones on average."}, "notes": ["Only the nearest neighbours are listed, so longer bonds may be left out.", "In our tests on nine oxides of Zn, Cd or main-group metals, DD-RSH-CAM's gap was always wider than the measured one, by 0.7 eV on average. So this gap may be too wide, and levels may lie nearer one edge or both than is given.", "The remaining notes are on the crystal's structure and ground state.", "The gap in r²SCAN is typically 20 to 30% too narrow, by our tests."], "caution": "Some of these results are doubtful; see the notes after them.", "structure": {"cell": {"a": 13.005, "c": 15.849}, "sites": [["K", "3a", 0, 0, 0], ["K", "9d", 0.4888, 0, 0], ["K", "9e", 0.4656, 0, 0.5], ["Ba", "3b", 0, 0, 0.5], ["Y", "6c", 0, 0, 0.2685], ["B", "9d", 0.7484, 0, 0], ["B", "18f", 0.0795, 0.544, 0.2874], ["B", "18f", 0.1006, 0.8711, 0.1297], ["O", "18f", 0.005, 0.8167, 0.0756], ["O", "18f", 0.0082, 0.4746, 0.2203], ["O", "18f", 0.0364, 0.5974, 0.3406], ["O", "18f", 0.0367, 0.1455, 0.6314], ["O", "18f", 0.0639, 0.1671, 0.1955]], "relaxed_in": "r²SCAN", "starting_structure": "a measured one from the Crystallography Open Database"}, "values": {"host_band_gap_eV": 9.07, "stable_charges": [2, 0], "further_charges_may_be_stable": true, "transition_levels": [{"charges": "+2/0", "above_valence_band_eV": 5.11, "below_conduction_band_eV": 3.96}]}, "ground_state": {"method": "r²SCAN", "program": "our DFT code", "energy_above_hull_meV_per_atom": 4, "magnetic_order": "none"}, "notes_on_the_results": {"notes": ["Charges from +2 to 0 were calculated, in a supercell of 110 atoms whose images lie 13.0 Å apart. There, at one mean-value k-point, away from Γ, VASP relaxed nine defect structures with PBEsol, and then, with r²SCAN, the best at each charge that the defect held. A relaxation stops, often at its first step in the second functional, once it is predicted to gain under 4 meV more in the first or 8 meV in the second, and that gain is counted. One that runs out of steps may have up to 50 meV left. The size correction (after Kumagai and Oba) uses a static permittivity of 6.3 to 7.7 by axis. Of the five sites that O has, only three were calculated.", "VASP then ran DD-RSH-CAM on three of the defect's structures and on the perfect cell, with the atoms held. Those are the states that were stable in r²SCAN or might become so, and the hybrid hasn't tested any other charge. The valence-band top is the perfect cell's highest level, moved by r²SCAN's step from its k-point to the true top, and the gap of 9.1 eV is DD-RSH-CAM's by our DFT code. DD-RSH-CAM's share of exact exchange falls from 100% at short range to 42% at long range, which is the inverse of the crystal's electronic permittivity, and is half way between at 0.4 Å.", "As the Fermi level rises through the gap, the defect's charge goes from +2 to 0. (+2/0) lies 5.11 eV above the valence-band top and 3.96 eV below the conduction-band bottom. It takes more than one electron at once (negative U), and there the charge +1 lies 0.41 eV higher. No negative state was found to be stable in the gap.", "Counting from the valence-band top, the study from r²SCAN's energies, in HSE06's gap of 6.2 eV, has (+2/0) at 2.98 eV. That puts (+2/0) 3.20 eV below HSE06's conduction-band bottom.", "At a charge of +2, one O atom nearby moves 1.0 Å, and then has 2 B at 1.29 to 1.47 Å, while 3 other O atoms move 0.5 to 0.9 Å. At a charge of 0, its 2 nearest B (at first 1.38 to 1.47 Å away) move about 0.35 Å inwards.", "At a charge of +2, DD-RSH-CAM leaves a force of 1.0 eV/Å, net of any in the perfect cell, on an atom, so that state might gain up to some tenths of an eV by relaxing.", "It didn't settle on every site, so a lower one may have been missed. No run was made at a negative charge, since the search stops where PBEsol shows no level of the defect's own for more electrons, so such a state isn't ruled out."]}, "run_times": {"this_property": ["Our DFT code, r²SCAN DFPT permittivity and Born charges with their ground state (55 atoms, 3×3×3 k-mesh, further k-points of its own for the field's response): 41 s on 16 vCPUs (Intel Xeon).", "Our DFT code, RPA@r²SCAN dielectric matrix at one q-point with its ground state (55 atoms, 1 k-point, 3,228 empty bands, 100 eV screening cutoff): 5.2 min on 16 vCPUs (Intel Xeon).", "Our DFT code, DD-RSH-CAM single point (55 atoms, 2×2×2 k-mesh): 5.7 min on 16 vCPUs (Intel Xeon).", "Our DFT code, r²SCAN single point (55 atoms, 3×3×3 k-mesh): 13 s on 16 vCPUs (Intel Xeon).", "Our DFT code, HSE06 single point (55 atoms, 2×2×2 k-mesh): 1.7 min on 16 vCPUs (AMD EPYC).", "Our DFT code, r²SCAN single point with band energies (55 atoms, 32 k-points, bands at 4 k-points): 26 s on 16 vCPUs (Intel Xeon).", "Our DFT code, r²SCAN DFPT Γ-point phonons, permittivity and Born charges with their ground state (55 atoms, 3×3×3 k-mesh, further k-points of its own for the field's response): 8.7 min on 16 vCPUs (Intel Xeon).", "pydefect, finite-size charge corrections, 8 runs: 2 to 3 s each on 4 vCPUs, summing to 19 s.", "Its runs, timed or not, include those on the perfect crystal, and the semilocal search for the defect's structures."]}}